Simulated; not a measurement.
{"fragment": "AlCpCl2", "formula": "AlC5H5Cl2", "abbreviations": {"Cp": "cyclopentadienyl, C5H5"}, "face": "θ-CuAl₂(101)", "about": "Part of a network of reactions for the thermal atomic layer deposition of CuAl2 on itself. The slab was cut from the crystal at rev-vdW-DF2's lattice (a = 6.044, c = 4.870 Å), and is 6.3 Å thick, with its lowest 42% of atoms held and Al and Cu outermost. In rev-vdW-DF2 its surface energy is 20% above that of the lowest face that was tried, (001), at chemical potentials midway between those of the film's equilibria with its two neighbouring solids. In rev-vdW-DF2's tests of this slab with Cl, CO and an adatom, a finer k-mesh than the energies' moved an energy of adsorption by up to 0.03 eV (2.5%), a wider cell (where the site was the same) by 0.01 eV (1.1%), and more held layers by 0.11 eV (10.4%), where the percentages are of those energies' mean size. By rev-vdW-DF2's static energies this ending would take up more Al even at the film's Al-poor limit, so a lone fragment here binds to a face that would probably be partly covered. The film is taken to be this form of the crystal, though it may grow in another, or be amorphous.", "method": "Plane-wave PAW DFT. rev-vdW-DF2 made the structures and vibrations, from starts that learned potentials proposed, and r²SCAN+rVV10, optB88-vdW and RPBE are single points on those structures. optB88-vdW is close kin to rev-vdW-DF2, so their agreement shows little, and RPBE has no dispersion, so it binds large fragments too weakly. A star marks what is adsorbed. Each fragment is alone in its cell on a clean face, where a film that grows is crowded and rough. Energies are electronic, with no zero-point energy unless they say so. The slab is Al48Cu24, with its lowest 30 atoms held, in a cell of 1.41 nm² by 22.5 Å, with a dipole correction. Its k-mesh is 2×2 shifted for structures and 3×3 shifted for energies, which are extrapolated from a Gaussian smearing of 0.2 eV. Each energy had a search for lower electronic states. rev-vdW-DF2's also tested for a magnet, and the other methods have spin only where it found one. Free molecules and solids were relaxed in rev-vdW-DF2 too, in cells and meshes of their own, and each method has one cutoff for them and the slab. Atoms count as bonded within 1.22 times the sum of their covalent radii plus 0.1 Å, and hollows of different stacking aren't told apart. Wavenumbers are with the slab held still, so by the reduced mass the stretch of a bond to one of its atoms is too low, by up to about half where that atom is much the lighter.", "search": "The learned potential PET-MAD relaxed 112 starts, which were made by docking it at random sites. It then tried 96 changes to the lowest. Another learned potential relaxed 144 more starts. DFT relaxed 5 of the proposed structures.", "known_errors": ["Against 9 binding energies of H, O and small molecules on Ru, Rh and Ir, derived from measurements, the mean absolute error was 0.33 eV (29% of the mean size) in rev-vdW-DF2, 0.49 (43%) in r²SCAN+rVV10, 0.33 (29%) in optB88-vdW and 0.29 (25%) in RPBE. In rev-vdW-DF2, all of them were too strong. RPBE's error is mostly that of NH₃ and two alkanes, which it binds too weakly or not at all. In rev-vdW-DF2, 7 differences between them of over 0.2 eV (0.61 on average) were 25% off, and 100% had the right sign. So rev-vdW-DF2 missed our pass mark (0.2 eV and 25%, with differences under 50% off and 85% right in sign). Trends between faces are barely tested. No measured case had a halogen, a precursor or a large ligand, or was on Mo or a compound.", "In all 26 whole reactions that were checked against tabulated enthalpies (of metal halides, carbonyls and RuO₄), all four methods put the way from the gaseous precursor to the film too far uphill, by a mean 1.6 to 1.9 eV a molecule (47% to 57% of the mean size). Their spread doesn't show this error, and how it's shared among the steps is unknown.", "A random 75 early fragments were searched again, about three times as hard and from another seed. In rev-vdW-DF2 that found a state over 0.1 eV lower (3% of a mean formation energy) in 6 of them, by at most 0.8 eV. The larger ones among them had had about 50 to 65 starts on PET-MAD, where later ones have 112."], "first_starts_that_became_something_else_on_PET-MAD": {"AlCpCl* + Cl*": 38, "Al(Cp)* + 2 Cl*": 14, "AlCl2* + (Cp)*": 1}, "adsorption_energy_eV": {"reaction": "AlCpCl2(g) → AlCpCl2*", "rev-vdW-DF2": -1.67, "r²SCAN+rVV10": -1.8, "optB88-vdW": -1.74, "RPBE": -0.42, "range": "1.38 eV, 98% of their mean size (0.13 eV without RPBE)", "signs": "agree"}, "formation_energy_eV": {"reaction": "Al(solid) + 5 CH4(g) + 2 HCl(g) → AlCpCl2* + 8.5 H2(g)", "rev-vdW-DF2": 1.99, "r²SCAN+rVV10": 2.42, "optB88-vdW": 1.68, "RPBE": 4.0, "range": "2.32 eV, 92% of their mean size (0.74 eV without RPBE)", "signs": "agree"}, "desorption": {"about": "Whole, by detailed balance with an ideal gas, assuming that every collision sticks with no barrier, on 15 sites a nm². It may react sooner. The adsorbate's atoms vibrate harmonically on a rigid slab, with imaginary modes and those under 50 cm⁻¹ raised to that, which understates the entropy of what is loosely bound.", "°C": [200, 300, 400], "rev-vdW-DF2_zero_point_change_on_adsorbing_eV": -0.03, "free_energy_of_adsorption_at_10_Pa_eV": {"rev-vdW-DF2": [-0.37, -0.11, 0.15], "r²SCAN+rVV10": [-0.5, -0.24, 0.02], "optB88-vdW": [-0.44, -0.18, 0.08]}, "log10_rate_constant_per_s": {"rev-vdW-DF2": [-0.1, 2.8, 4.9], "r²SCAN+rVV10": [-1.5, 1.7, 3.9], "optB88-vdW": [-0.9, 2.2, 4.3], "range": [1.4, 1.1, 1.0]}, "unbound_at_this_structure_or_too_weakly_bound_for_a_rate_in": ["RPBE"]}, "in_rev-vdW-DF2": {"bonded": "Al to 1 Al and 1 Cu; C to 1 Al; Cl to 1 Al", "bonds_to_the_slab_Å": {"Al1–Cu(s)": [2.34], "Al1–Al(s)": [2.94], "C4–Al(s)": [2.31], "Cl13–Al(s)": [2.48]}, "own_bonds_Å": {"C2–C4": 1.45, "C4–C6": 1.41, "Al1–C8": 2.14, "C6–C8": 1.43, "C2–C10": 1.38, "C8–C10": 1.45, "Al1–Cl12": 2.17, "Al1–Cl13": 2.32}, "bader_charge_e": -0.37, "bader_charges_e": {"Al1": 2.06, "C2": -0.11, "C4": -0.36, "C6": -0.07, "C8": -0.44, "C10": -0.05, "Cl12": -0.83, "Cl13": -0.86}, "work_function_eV": {"clean": 4.6, "with_it": 4.43}, "d_band_centre_of_the_bonded_atoms_when_clean_eV": -3.3, "largest_move_of_a_slab_atom_Å": 0.13, "wavenumbers_cm-1": "31 42 56 73 87 102 108 119 134 165 180 225 322 353 438 573 603 725 755 773 821 823 860 883 972 997 1036 1052 1101 1232 1336 1346 1395 1450 3043 3048 3091 3132 3134", "poses_and_their_eV_above_it_on_the_structures_mesh": [["Al to 1 Al and 1 Cu; C to 1 Al; Cl to 1 Al", 0.0], ["Al to 1 Al and 1 Cu; C to 1 Al; Cl to 1 Al", 0.05]], "structure_Å": "Al1 0.00 0.00 1.89; C2 3.45 -0.98 2.24; H3 4.45 -0.81 1.83; C4 2.71 -2.23 2.20; H5 3.15 -3.21 1.98; C6 1.51 -2.04 2.90; H7 0.75 -2.80 3.10; C8 1.44 -0.68 3.32; H9 0.81 -0.33 4.14; C10 2.68 -0.05 2.92; H11 2.95 1.00 3.10; Cl12 -1.86 -0.86 2.62; Cl13 -0.16 2.25 2.42; Cu(s) 0.52 -0.04 -0.39; Al(s) -0.75 2.14 0.02; Al(s) 2.18 -1.76 -0.01"}, "run_times": ["a search for a fragment's poses with the learned potential PET-MAD (85 atoms): 644 s on 16 vCPUs (AMD EPYC).", "relaxations with a learned potential, and not DFT (85 atoms): 32 s on one shared H100.", "rev-vdW-DF2 relaxation of a slab, 6 runs (72 to 85 atoms): 53 to 466 s each on 16 vCPUs (AMD EPYC, Intel Xeon).", "rev-vdW-DF2 single point on a slab, with a search for lower electronic states, 3 runs (72 to 85 atoms): 18 to 826 s each on 16 vCPUs (AMD EPYC, Intel Xeon).", "r²SCAN+rVV10 single point on a slab, with a search for lower electronic states, 2 runs (72 to 85 atoms): 152 to 162 s each on 16 vCPUs (Intel Xeon).", "optB88-vdW single point on a slab, with a search for lower electronic states, 2 runs (72 to 85 atoms): 28 to 68 s each on 16 vCPUs (AMD EPYC, Intel Xeon).", "RPBE single point on a slab, with a search for lower electronic states, 2 runs (72 to 85 atoms): 21 to 54 s each on 16 vCPUs (AMD EPYC).", "rev-vdW-DF2 force constants of an adsorbate by finite differences in the DFT code, 3 runs (85 atoms): 336 to 611 s each on 16 vCPUs (AMD EPYC, Intel Xeon)."]}